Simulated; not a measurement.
{"formula": "CsCaYBr6", "space_group": "P-31c", "property": "electric field gradients and quadrupole couplings", "method": {"name": "r²SCAN+rVV10", "program": "dft", "known_error": "In our tests on 74 crystals, 83 quadrupole couplings of various elements lay typically 10% from the measured ones, and within 25% four times in five, though small ones can be far off."}, "notes": ["The gradients are for atoms at rest. Vzz is the tensor's principal value of largest size. A coupling is the size of eQVzz/h, for the isotope's tabulated quadrupole moment Q (Stone, IAEA, INDC(NDS)-0833, 2021).", "The remaining notes are on the crystal's structure and ground state.", "The gap of a halide in r²SCAN+rVV10 is typically 25 to 35% too narrow, by our tests."], "caution": "Some of these results are doubtful; see the notes after them.", "values": {"sites": {"Cs": {"Vzz_1e21_V_per_m2": -1.95, "asymmetry": 0.0, "isotope": "133Cs", "quadrupole_coupling_size_MHz": 0.162, "highest_NQR_line_MHz": 0.035}, "Ca": {"Vzz_1e21_V_per_m2": -0.022, "asymmetry": 0.0, "isotope": "43Ca", "quadrupole_coupling_size_MHz": 0.022, "highest_NQR_line_MHz": 0.005}, "Y": {"Vzz_1e21_V_per_m2": -0.96, "asymmetry": 0.0}, "Br": {"Vzz_1e21_V_per_m2": -6.75, "asymmetry": 0.99, "isotope": "79Br", "quadrupole_coupling_size_MHz": 50.4, "highest_NQR_line_MHz": 29.0}}}, "structure": {"cell": {"a": 7.403, "c": 15.295}, "sites": [["Cs", "2b", 0, 0, 0], ["Ca", "2c", "1/3", "2/3", 0.25], ["Y", "2d", "2/3", "1/3", 0.25], ["Br", "12i", 0.0085, 0.3843, 0.6424]], "relaxed_in": "r²SCAN+rVV10", "starting_structure": "a calculated one from the Alexandria database"}, "ground_state": {"method": "r²SCAN+rVV10", "program": "dft", "energy_above_hull_meV_per_atom": 29, "magnetic_order": "none"}, "notes_on_the_results": {"notes": ["By Löwdin's projections, Br's p orbital along the axis of Vzz holds 1.87 electrons, and the two across it 1.79 each on average. These counts move charge from anions to cations, so they compare only between sites with like neighbours, and to about 0.03 electron. In our tests an imbalance of under 0.2 electron followed the gradient poorly.", "Where the asymmetry is near 1, Vzz's sign and axis say little."]}, "run_times": {"this_property": ["r²SCAN+rVV10 single point with electric field gradients (18 atoms, 75 k-points): 12 s on 16 vCPUs (Intel Xeon).", "r²SCAN+rVV10 single point (18 atoms, 75 k-points): 25 s on 16 vCPUs (AMD EPYC).", "Together these used 9.9 vCPU-minutes."]}}